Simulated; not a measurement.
{"formula": "CaZn2Br6·6H2O", "space_group": "C2/m", "property": "relaxed structure and formation energy", "method": {"name": "r²SCAN+rVV10", "program": "dft", "known_error": "On molecular and organic crystals with hydrogen in our tests, none with a Hubbard U, it put 14 formation energies 0.1 eV per atom below their measured enthalpies, and made volumes 5% too small, on average. Its competing phases and elements may have used any of our builds. Put on one zero, their energies agreed within 0.13 meV per atom in nine of ten, but about one magnetic run in fifty ended in another state."}, "notes": ["The hull is built from a list of measured and predicted phases of these elements, in the same method. Most of those were relaxed by a learned potential and then loosely by DFT, which in a few left the potential's cell as it was.", "The formation energy leaves out zero-point energy, which matters with so much hydrogen.", "The cohesive energy is relative to free atoms, and not to free molecules.", "A label such as Zn1 counts that element's sites, in the structure's order.", "In a crystal of molecules, the gap in r²SCAN+rVV10 was typically 35 to 45% narrower than by G₀W₀ in our tests."], "caution": "Some of these results are doubtful; see the notes after them.", "structure": {"cell": {"a": 13.158, "b": 10.424, "c": 13.333, "beta": 112.78}, "sites": [["Ca", "4i", 0.0483, 0, 0.2074], ["Zn", "4i", 0.2793, 0, 0.6569], ["Zn", "4i", 0.4594, 0, 0.1942], ["O", "4i", 0.1381, 0, 0.9136], ["O", "4i", 0.2392, 0, 0.3191], ["O", "8j", 0.0405, 0.1547, 0.3311], ["O", "8j", 0.1051, 0.1642, 0.121], ["H", "8j", 0.0285, 0.1812, 0.6647], ["H", "8j", 0.076, 0.2504, 0.1134], ["H", "8j", 0.0942, 0.1635, 0.4053], ["H", "8j", 0.182, 0.074, 0.9485], ["H", "8j", 0.1814, 0.1743, 0.129], ["H", "8j", 0.2189, 0.4248, 0.6456], ["Br", "4i", 0.3773, 0, 0.8574], ["Br", "4i", 0.4431, 0, 0.6087], ["Br", "8j", 0.1444, 0.3143, 0.8809], ["Br", "8j", 0.1778, 0.193, 0.5996]], "relaxed_in": "r²SCAN+rVV10", "before_relaxation": {"source": "a calculated one from the Materials Project", "space_group": "C2/m", "cell": {"a": 13.348, "b": 11.005, "c": 14.117, "beta": 111.42}, "sites": [["Ca", "4i", 0.0707, 0, 0.2232], ["Zn", "4i", 0.2775, 0, 0.6604], ["Zn", "4i", 0.4578, 0, 0.1871], ["O", "4i", 0.116, 0, 0.8803], ["O", "4i", 0.2571, 0, 0.3252], ["O", "8j", 0.0506, 0.1452, 0.3387], ["O", "8j", 0.1025, 0.1598, 0.1237], ["H", "8j", 0.0171, 0.1617, 0.6507], ["H", "8j", 0.0608, 0.2347, 0.1136], ["H", "8j", 0.107, 0.1654, 0.404], ["H", "8j", 0.1628, 0.0712, 0.899], ["H", "8j", 0.173, 0.181, 0.1207], ["H", "8j", 0.1971, 0.4284, 0.6521], ["Br", "4i", 0.371, 0, 0.8503], ["Br", "4i", 0.4465, 0, 0.6242], ["Br", "8j", 0.1407, 0.3189, 0.8813], ["Br", "8j", 0.1745, 0.182, 0.602]]}}, "values": {"formation_energy_eV_per_atom": -1.205, "energy_above_hull_meV_per_atom": 12, "cohesive_energy_eV_per_atom": 3.41, "band_gap_eV": 4.25, "gap_is_direct": true, "least_direct_gap_eV": 4.25, "density_g_per_cm3": 2.99, "volume_Å3_per_atom": 15.61, "magnetic_order": "none", "dimensions_of_bonding": 0, "is_polar": false, "nearest_neighbours_Å": {"O–H": 0.97, "Ca–O": 2.34, "H–Br": 2.35, "Zn–Br": 2.36}, "neighbours": {"Ca": "6 O (4 at 2.34, 1 at 2.36 and 1 at 2.37 Å) [CaO₆ octahedron, angles 81 to 100°]", "Zn1 and Zn2": "4 Br at 2.36 to 2.50 Å [ZnBr₄ tetrahedron, angles 98 to 116°]", "O1, O2, O3 and O4": "2 H at 0.97 Å (104 to 108° apart) and 1 Ca at 2.34 to 2.37 Å", "H1, H3 and H5": "1 O at 0.97 Å, facing 1 Br at 2.35 to 2.44 Å (O–H···Br 159 to 171°)", "H2, H4 and H6": "1 O at 0.97 Å, facing 1 Br at 2.50 to 2.67 Å (O–H···Br 126 to 158°)", "Br1 and Br2": "2 Zn at 2.44 to 2.50 Å (81 to 82° apart)", "Br3": "1 H at 2.35 Å (bonded to another atom) and 1 Zn at 2.36 Å", "Br4": "1 Zn at 2.37 Å"}, "shortest_distances_of_other_pairs_Å": {"Zn–Zn": 3.24}, "lowest_mixture_of_other_formulas": [{"formula": "CaBr2·6H2O", "space_group": "P321", "share_of_atoms": 0.778, "formation_energy_eV_per_atom": -1.276, "structure_is_from": "the Materials Project"}, {"formula": "ZnBr2", "space_group": "I4_1/acd", "share_of_atoms": 0.222, "formation_energy_eV_per_atom": -1.011, "structure_is_from": "the Materials Project"}], "energy_above_that_mixture_meV_per_atom": 12}, "notes_on_the_results": {"notes": ["DFT reaches this structure both by itself and after a learned potential has taken the relaxation's first steps. No distortion of lower symmetry was looked for, except any that an order of spins or orbitals brings, so the crystal may be unstable against one.", "The crystal's relaxation moved far from the starting structure.", "Through its 6 O, Ca shares no corner. Through its 4 Br, each Zn shares an edge with 1 Zn.", "The strongest bonds, judged by their lengths, form separate CaO₆H₁₂ and Zn₂Br₆ groups, and the shortest contact between those is H–Br at 2.35 Å. Between atoms other than H it is O–Br at 3.31 Å.", "The formation energy is relative to fcc Ca, hcp Zn, O₂ molecules, H₂ molecules and solid Br₂.", "No moments survive from a start with parallel spins.", "The band gap is direct, at Γ."]}, "run_times": {"relaxation_and_ground_state": ["The learned potential PET-MAD, first guess at the structure, which DFT may not use (54 atoms): 31 s on 4 vCPUs (AMD EPYC).", "r²SCAN+rVV10 single point, 2 runs (54 atoms, spin-polarised): 12 s (15 k-points) and 12 s (12 k-points) on 16 vCPUs (AMD EPYC).", "r²SCAN+rVV10 relaxation, 4 runs (54 atoms): from 9 s (9 k-points, 2 steps) to 52 s (15 k-points, 10 steps) on 16 vCPUs, summing to 95 s.", "r²SCAN+rVV10 single point with band energies, 2 runs (54 atoms, 15 k-points): 15 s (bands at 5 k-points) and 22 s (bands at 41 k-points) on 16 vCPUs.", "Together these used 44 vCPU-minutes."]}}